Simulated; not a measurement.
{"formula": "CdIn2Cl2F2", "space_group": "C2/m", "property": "Bader charges", "method": {"name": "r²SCAN+rVV10, with Bader's analysis of the density", "program": "our DFT code", "known_error": "In our tests on over 100 crystals, our DFT code's and VASP's mean charges of an element differed by 0.01 e in the median, and by about 0.3 e at most, in perchlorates, where our DFT code's match a calculation with all the electrons."}, "notes": ["A Bader charge is not an oxidation state: in a salt it's usually smaller, and in an alloy it also counts how the atoms share the space.", "Our own script averages the atoms' charges, and gives any maximum of the density on a bond between two like atoms of a non-metal or metalloid to those atoms.", "The remaining notes are on the crystal's structure and ground state.", "The gap of a halide in r²SCAN+rVV10 is typically 25 to 35% too narrow, by our tests."], "values": {"mean_charges_e": {"Cd": 1.28, "In": 0.86, "Cl": -0.68, "F": -0.82}, "mean_basin_volumes_Å3": {"Cd": 14.9, "In": 29.3, "Cl": 29.1, "F": 13.8}}, "structure": {"cell": {"a": 12.796, "b": 3.742, "c": 7.025, "beta": 108.64}, "sites": [["Cd", "2a", 0, 0, 0], ["In", "4i", 0.2139, 0, 0.73], ["Cl", "4i", 0.4809, 0, 0.7366], ["F", "4i", 0.1856, 0, 0.0556]], "relaxed_in": "r²SCAN+rVV10", "starting_structure": "a calculated one from the Alexandria database"}, "ground_state": {"method": "r²SCAN+rVV10", "program": "our DFT code", "energy_above_hull_meV_per_atom": 31, "magnetic_order": "none"}, "run_times": {"this_property": ["Our DFT code, r²SCAN+rVV10 single point with Bader charges (7 atoms, 240 k-points): 9 s on 4 vCPUs (AMD EPYC)."]}}